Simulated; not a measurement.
{"formula": "Mg3Pd3Ga2", "space_group": "Cmcm", "property": "relaxed structure and formation energy", "method": {"name": "r²SCAN", "program": "dft", "known_error": "On alloys and other crystals with few anions or none in our tests, it missed measured formation enthalpies by 0.05 eV per atom and volumes by 1.5% on average. Its competing phases and elements may have used any of our builds. Put on one zero, their energies agreed within 0.13 meV per atom in nine of ten, but about one magnetic run in fifty ended in another state."}, "notes": ["A learned potential took the relaxation's first steps, and DFT finished it. No distortion of lower symmetry was looked for, except any that an order of spins or orbitals brings, so the crystal may be unstable against one.", "The hull is built from a list of measured and predicted phases of these elements, in the same method. Most of those were relaxed by a learned potential and then loosely by DFT, which in a few left the potential's cell as it was.", "In our tests the cohesive energies of 22 transition metals missed by 0.4 eV per atom on average, and a compound carries its elements' errors in proportion.", "The states at the Fermi level are averaged over about 0.1 eV.", "A label such as Mg1 counts that element's sites, in the structure's order.", "The formation energy is relative to hcp Mg, fcc Pd (ferromagnetic in r²SCAN, unlike the real metal; the moments lower that metal by about 10 meV per Pd atom) and α-Ga.", "Our list of phases has no other structure of this formula, so none was compared."], "structure": {"cell": {"a": 4.173, "b": 9.953, "c": 13.121}, "sites": [["Mg", "4c", 0, 0.1827, 0.25], ["Mg", "8f", 0, 0.4413, 0.1109], ["Pd", "4c", 0, 0.8981, 0.25], ["Pd", "8f", 0, 0.112, 0.0576], ["Ga", "8f", 0, 0.2602, 0.6]], "relaxed_in": "r²SCAN", "before_relaxation": {"source": "a calculated one from the Alexandria database", "space_group": "Cmcm", "cell": {"a": 4.198, "b": 10.089, "c": 13.202}, "sites": [["Mg", "4c", 0, 0.183, 0.25], ["Mg", "8f", 0, 0.4418, 0.1102], ["Pd", "4c", 0, 0.9001, 0.25], ["Pd", "8f", 0, 0.1109, 0.0581], ["Ga", "8f", 0, 0.2602, 0.5998]]}}, "values": {"formation_energy_eV_per_atom": -0.577, "energy_above_hull_meV_per_atom": 50, "cohesive_energy_eV_per_atom": 3.47, "band_gap_eV": 0.0, "states_at_fermi_level_per_eV_per_atom": 0.31, "unenhanced_sommerfeld_coefficient_mJ_per_K2_per_mol_of_atoms": 0.72, "density_g_per_cm3": 6.48, "volume_Å3_per_atom": 17.03, "magnetic_order": "none", "dimensions_of_bonding": 3, "is_polar": false, "nearest_neighbours_Å": {"Pd–Ga": 2.51, "Mg–Pd": 2.62}, "neighbours": {"Mg1": "5 Pd (2 at 2.62, 1 at 2.83 and 2 at 2.99 Å), 4 Ga at 2.92 Å and 2 Mg at 3.16 Å", "Mg2": "6 Pd (2 at 2.78, 2 at 2.81 and 2 at 3.09 Å), 4 Ga (2 at 2.90, 1 at 2.97 and 1 at 3.30 Å) and 2 Mg at 3.14 and 3.16 Å", "Pd1": "2 Ga at 2.52 Å (103° apart) and 7 Mg (4 at 2.81, 1 at 2.83 and 2 at 2.99 Å)", "Pd2": "3 Ga (2 at 2.51 and 1 at 2.54 Å), 5 Mg (1 at 2.62, 2 at 2.78 and 2 at 3.09 Å) and 1 Pd at 2.69 Å", "Ga": "4 Pd (2 at 2.51, 1 at 2.52 and 1 at 2.54 Å) and 6 Mg at 2.90 to 3.30 Å"}, "shortest_distances_of_other_pairs_Å": {"Ga–Ga": 3.36}, "lowest_mixture_of_other_formulas": [{"formula": "MgPdGa", "space_group": "Pnma", "share_of_atoms": 0.562, "formation_energy_eV_per_atom": -0.594, "structure_is_by_analogy": true}, {"formula": "Mg3Pd4Ga", "space_group": "I4/mmm", "share_of_atoms": 0.25, "formation_energy_eV_per_atom": -0.717, "structure_is_from": "Alexandria"}, {"formula": "Mg3Pd2Ga", "space_group": "Fd-3m", "share_of_atoms": 0.188, "formation_energy_eV_per_atom": -0.602, "structure_is_by_analogy": true}], "energy_above_that_mixture_meV_per_atom": 50}, "notes_on_the_results": {"notes": ["No lower state came from starting with parallel spins."]}, "run_times": {"relaxation_and_ground_state": ["The learned potential PET-MAD, first guess at the structure, which DFT may not use (16 atoms): 11 s on 4 vCPUs (Intel Xeon).", "r²SCAN single point, 2 runs (16 atoms): 39 s (40 k-points, spin-polarised) and 52 s (180 k-points, light settings) on 4 vCPUs (Intel Xeon).", "r²SCAN single point, 3 runs (16 atoms): from 9 s to 24 s (both of those: 180 k-points, spin-polarised, light settings) on 16 vCPUs, summing to 45 s.", "r²SCAN relaxation, 2 runs (16 atoms): 23 s (384 k-points, 5 steps) and 30 s (180 k-points, 6 steps) on 16 vCPUs.", "r²SCAN single point with band energies (16 atoms, 160 k-points, bands at 169 k-points): 16 s on 16 vCPUs (AMD EPYC).", "Together these used 37 vCPU-minutes."]}}